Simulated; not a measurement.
{"formula": "Hf3MnAl3Ge2", "space_group": "P-62m", "property": "magnetic moments under pressure", "method": {"name": "r²SCAN, from cells of slightly less and more volume with the shape and atoms relaxed, at 0 K", "program": "dft", "known_error": "In our tests of r²SCAN on three strongly magnetic metals, the net moment's fall with pressure was within 12% of the measured one in two of them, but three times too small in YFe₂, and in 29 crystals whose d ln m/d ln V was 1 or more, another meta-GGA found no magnetic order in half, and typically differed by a factor of two in the rest."}, "notes": ["The values leave out spin–orbit coupling.", "The remaining notes are on the crystal's structure and ground state.", "r²SCAN can give a metal moments that are too large, or that the real one lacks, and can choose the wrong order."], "caution": "The crystal's structure or ground state is in some doubt; see the notes after the results.", "structure": {"cell": {"a": 6.6, "c": 3.973}, "sites": [["Hf", "3f", 0.399, 0, 0], ["Mn", "1a", 0, 0, 0], ["Al", "3g", 0.7691, 0, 0.5], ["Ge", "2d", "1/3", "2/3", 0.5]], "relaxed_in": "r²SCAN", "starting_structure": "a calculated one from the Alexandria database"}, "values": {"log_moment_slope_with_log_volume": 11.6, "hydrostatic_bulk_modulus_GPa": 130}, "ground_state": {"method": "r²SCAN", "program": "dft", "energy_above_hull_meV_per_atom": 60, "magnetic_order": "antiferromagnetic", "kind_of_order_is_decided_in_this_method": false}, "notes_on_the_results": {"notes": ["With 2% less and more volume (steps of 0.02 in ln V), and the shape and atoms relaxed, in the same magnetic order, the pressure changes by +2.72 and −2.49 GPa, which is a bulk modulus of 130 GPa. Each 1% of volume changes a by 0.36% and c by 0.27%.", "The integral of the spin density's size, which is 0.16 μB per atom, changes by −25.59% when squeezed and by +20.89% when stretched, so d ln m/d ln V is 11.62.", "The remaining notes are on the crystal's structure and ground state.", "The magnetic order is undecided, since the lowest states are too close to rank with confidence."]}, "run_times": {"this_property": ["r²SCAN relaxation in a fixed cell, 7 runs (18 atoms, 384 k-points, spin-polarised): from 1.9 min (3 steps) to 4.7 min (5 steps) on 16 vCPUs (AMD EPYC), summing to 23 min."]}}